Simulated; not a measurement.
{"formula": "CaAgScS3", "space_group": "Cmcm", "property": "orbital make-up of the electronic states", "method": {"name": "r²SCAN, with Löwdin's projections of the states", "program": "our DFT code", "known_error": "In our tests on 61 crystals, our DFT code and VASP agreed within 0.05 eV on a centre and 1 point on a share nine times in ten, but another choice of orbitals often changes a share by 10 to 60% of itself, and typically moves a centre by 0.1 eV, or by 0.3 for an early metal's d and 0.7 for a metal's p."}, "notes": ["Our DFT code projects the states on free atoms' orbitals, made orthogonal by Löwdin's method, and our own script averages over energy, so counts and shares are approximate.", "A shell's centre is the mean energy of the middle 80% of its filled states, over all its element's atoms, and its marks are the means around their 10% and 90% points. Its count includes its share of the bonds, so a formally empty shell has one too.", "Energies are from the valence-band top, and states are counted down to −12 eV, or −17 for Sc 3d and S 3p. A shell may have gaps between its marks, so its centre is a mean and needn't be a level. Weight in a distant band can pull a mark far out, and the centre too.", "The shares of the highest filled and the lowest empty state are means over any states that are degenerate with them. Those within 0.3 eV can differ, since a flatter band nearby can outweigh that state.", "The rest of the states lies in shells that aren't named, such as most elements' outer s, or in no orbital, as between the atoms. Most metals' empty p shells aren't projected on, so their neighbours' counts and shares take in part of that weight.", "The empty d shell of Ca is projected on for the shares, and not for the counts.", "The d shells of Ca and Sc are wide enough to take in part of the neighbours' states, so their weight in the filled states can be too high.", "The remaining notes are on the crystal's structure and ground state.", "r²SCAN puts Cu's and Ag's filled d levels too high, so such a compound's gap is typically 0.6 to 1.1 eV too narrow, and can close."], "values": {"filled_shells": {"Ag 4d": {"electrons_per_atom": 9.7, "centre_eV": -4.26, "lower_mark_eV": -5.2, "upper_mark_eV": -1.5}, "Sc 3d": {"electrons_per_atom": 1.6, "centre_eV": null, "lower_mark_eV": null, "upper_mark_eV": -1.1}, "S 3p": {"electrons_per_atom": 5.0, "centre_eV": -2.67, "lower_mark_eV": -5.0, "upper_mark_eV": -0.8}}, "shares_within_0.3_eV_of_the_valence_band_top_percent": {"S 3p": 77, "Ag 4d": 16, "Ca 3d": 3, "Sc 3d": 2, "the rest": 2}, "shares_within_0.3_eV_of_the_conduction_band_bottom_percent": {"Sc 3d": 77, "Ca 3d": 8, "S 3p": 7, "Ag 4d": 1, "the rest": 7}, "shares_of_the_highest_filled_state_percent": {"S 3p": 82, "Ag 4d": 15, "Ca 3d": 1, "the rest": 2}, "shares_of_the_lowest_empty_state_percent": {"Sc 3d": 68, "Ca 3d": 13, "S 3p": 5, "Ag 4d": 3, "the rest": 10}}, "structure": {"cell": {"a": 3.831, "b": 12.755, "c": 10.016}, "sites": [["Ag", "4c", 0, 0.4726, 0.25], ["Ca", "4c", 0, 0.7551, 0.25], ["Sc", "4a", 0, 0, 0], ["S", "4c", 0, 0.0963, 0.25], ["S", "8f", 0, 0.3628, 0.0509]], "relaxed_in": "r²SCAN", "starting_structure": "a calculated one from the Open Quantum Materials Database"}, "ground_state": {"method": "r²SCAN", "program": "our DFT code", "energy_above_hull_meV_per_atom": 125, "magnetic_order": "none"}, "notes_on_the_results": {"notes": ["Part of Sc 3d lies far down, among the s bands, which pull its lower mark down to −8.8 eV, and can pull its centre too, which comes out at −2.81 eV, so neither is given as a value."]}, "run_times": {"this_property": ["Our DFT code, r²SCAN single point with density of states, 2 runs (12 atoms, 147 k-points, 1,350-point k-mesh for the density of states): 17 to 18 s each on 16 vCPUs (AMD EPYC).", "Of these, the runs added for the analysis of the shells (methods run: r²SCAN) used 4.5 vCPU-minutes.", "Of these, the runs added for the analysis of the band edges (methods run: r²SCAN) used 4.8 vCPU-minutes.", "A calculation may also rest on runs that weren't added for it."]}}